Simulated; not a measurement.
{"material": "amorphous Hf₆₁Al₂₆Zr₁₃ oxynitride with 42% N", "family": "amorphous high-κ oxides", "design": {"base": "Hf", "second": "Zr", "second_percent": 13, "third": "Al", "third_percent": 26, "fourth": null, "fourth_percent": 0, "nitrogen": 42}, "nominal_atomic_percent": {"Al": 10.21, "Hf": 23.96, "N": 25.5, "O": 35.21, "Zr": 5.11}, "method": "One cell of this glass, which learned potentials quenched from the melt and DFT then relaxed. One cell's values scatter about the glass's. Springs kept the hot anions from pairing. So fast a quench leaves more disorder than a real glass has, and the composition may really crystallise or unmix. VASP then calculated the cells in r²SCAN+rVV10 at one k-point, without spin. A cell counts as relaxed if no force is over 0.15 eV/Å. A learned potential proposes how the ions follow a strain or a field, and directions in which it slides are pinned. That can leave one cell's modulus a fifth too high. The moduli are Voigt's averages, an upper bound. Neighbours are counted within 1.32 times the cation's usual distance to its three nearest anions, and their means are over the cations. The mean bond length averages each kind of bond's median. The formation energy is from the elements' crystals and molecules, whose runs had their own cutoff and k-meshes, with no correction. The electrons' responses are plain r²SCAN's. The spectrum is of independent electrons on a finer mesh, with the empty bands raised by HSE06's shift. Tauc's line is fitted where α is 30,000 to 200,000 per cm, and no gap is given where it ends well below the cells' lowest transitions. The index is at 633 nm, from ε∞ in a finite field, with that spectrum's dispersion.", "check_against_measurements": {"summary": "Against measurements on dense films and bulk glasses of oxides and oxynitrides, this method's mean error, and its root-mean-square error in a change, were: density 1% low and 5% (45 cases); Young's modulus 18% low and 21% (29 cases); index 1% high and 3% (34 cases); dielectric constant κ 3% low and 37% (76 cases); Tauc gap 13% low and 23% (31 cases, and 1 with no value). Over amorphous materials of all sorts, they were 1% high and 2% for 50 bond lengths, and 1% high and 13% for 53 coordination numbers. No formation energy or thermal conductivity was compared.", "properties": {"density": {"bar": "met", "least_change_taken_as_resolved": "12%"}, "Young's modulus": {"bar": "missed, with an error in a change of 21% (23% among films), against a bar of 11% and 64% for predicting no change", "least_change_taken_as_resolved": "26%"}, "refractive index": {"bar": "missed, with an error in a change of 4.1% among films, against a bar of 3.5% and 19% for predicting no change", "least_change_taken_as_resolved": "7%"}, "dielectric constant κ": {"bar": "missed, with an error in a change of 37% (45% among films), against a bar of 15% and 90% for predicting no change", "least_change_taken_as_resolved": "57%"}, "Tauc gap": {"bar": "missed, with an error in a change of 23%, against a bar of 9% and 39% for predicting no change", "least_change_taken_as_resolved": "26%"}, "mean bond length": {"bar": "missed, with an error in a change of 2.7% among films, against a bar of 2% and 22% for predicting no change", "least_change_taken_as_resolved": "4%"}, "mean coordination number": {"bar": "missed, with an error in a change of 13% (15% among films), against a bar of 10% and 69% for predicting no change", "least_change_taken_as_resolved": "17%"}}}, "atoms_in_the_cell": {"Al": 10, "Hf": 25, "N": 26, "O": 36, "Zr": 5}, "density_g_per_cm3": 7.88, "youngs_modulus_gpa": 163.774, "mean_coordination": 5.45, "mean_bond_length_angstrom": 2.074, "formation_energy_ev_per_atom": -2.709, "static_dielectric_constant": 17.991, "refractive_index": 2.299, "tauc_gap_ev": 3.448, "bulk_modulus_gpa": 146.294, "shear_modulus_gpa": 62.346, "electronic_dielectric_constant": 5.011, "hse06_gap_between_levels_at_gamma_ev": 3.641, "failures": [], "structure_from_the_learned_potential": {"cubic_cell_side_angstrom": 10.917, "positions_angstrom": {"Al": [[10.711, 10.301, 6.376], [10.054, 3.97, 4.692], [0.358, 9.506, 3.849], [8.998, 5.304, 2.747], [7.034, 3.17, 4.696], [6.275, 7.568, 3.194], [7.296, 6.225, 5.2], [6.651, 8.868, 8.878], [5.741, 2.857, 1.815], [6.431, 3.854, 7.251]], "Hf": [[9.226, 4.913, 7.879], [9.58, 8.433, 9.125], [1.194, 4.615, 2.518], [3.362, 3.106, 8.328], [7.685, 0.453, 7.138], [10.336, 7.393, 5.539], [2.795, 0.638, 6.153], [8.201, 10.402, 3.774], [1.134, 6.555, 8.953], [10.182, 4.994, 10.851], [2.961, 1.83, 0.374], [2.91, 7.021, 4.068], [7.911, 7.991, 0.825], [4.23, 6.3, 1.312], [2.243, 8.5, 6.577], [10.612, 10.702, 0.878], [8.724, 2.265, 2.118], [8.263, 2.546, 9.957], [1.976, 9.781, 9.337], [5.548, 9.153, 6.114], [5.241, 0.698, 3.637], [4.249, 6.433, 8.102], [4.567, 4.519, 4.596], [1.31, 7.726, 0.972], [4.614, 9.711, 0.879]], "N": [[1.527, 10.397, 7.388], [2.3, 6.365, 2.211], [3.46, 10.818, 10.421], [2.744, 7.906, 8.51], [4.767, 6.409, 3.384], [10.074, 3.485, 9.278], [9.721, 9.357, 4.907], [3.262, 1.247, 4.232], [7.174, 1.268, 8.919], [9.931, 6.366, 9.077], [4.589, 2.561, 10.026], [0.613, 8.41, 10.056], [1.064, 5.756, 10.901], [5.484, 2.987, 3.672], [10.234, 4.066, 1.783], [6.335, 4.767, 5.629], [7.229, 1.118, 2.893], [3.673, 9.692, 5.736], [6.709, 10.666, 5.241], [1.26, 8.125, 4.74], [7.248, 3.201, 0.71], [1.893, 2.546, 9.751], [4.958, 4.457, 8.155], [7.51, 4.246, 8.73], [8.548, 3.634, 3.81], [0.356, 9.1, 2.086]], "O": [[9.15, 9.385, 0.091], [2.323, 3.101, 2.011], [3.606, 6.844, 6.098], [5.892, 7.629, 1.346], [6.468, 7.779, 4.992], [5.835, 10.215, 7.814], [4.899, 9.762, 2.855], [4.677, 6.147, 10.16], [2.364, 5.12, 4.402], [7.587, 8.881, 2.674], [1.502, 0.711, 1.479], [2.353, 5.006, 8.157], [9.72, 0.682, 7.069], [10.616, 8.596, 7.263], [0.696, 3.251, 4.223], [9.394, 1.413, 0.337], [9.92, 0.597, 2.783], [8.703, 6.305, 6.26], [0.878, 0.086, 4.847], [0.765, 6.305, 6.748], [10.351, 3.979, 6.403], [7.639, 6.277, 3.418], [5.757, 7.73, 7.771], [9.013, 6.358, 1.164], [7.12, 2.401, 6.34], [3.278, 8.241, 0.68], [0.378, 0.14, 9.849], [1.588, 2.396, 7.048], [4.77, 1.291, 1.598], [7.641, 7.671, 9.798], [4.084, 1.285, 7.611], [3.522, 3.656, 6.097], [6.037, 9.761, 10.383], [10.358, 5.692, 4.023], [4.862, 4.38, 1.216], [8.171, 9.493, 8.068]], "Zr": [[5.72, 4.317, 10.121], [5.222, 0.676, 9.272], [1.527, 1.511, 3.363], [1.593, 4.409, 6.221], [0.379, 1.867, 8.682]]}}, "structure_relaxed_by_dft": {"cubic_cell_side_angstrom": 10.89, "positions_angstrom": {"Al": [[10.673, 10.267, 6.396], [10.024, 3.966, 4.661], [0.366, 9.483, 3.873], [8.985, 5.301, 2.705], [7.0, 3.16, 4.664], [6.105, 7.827, 3.167], [7.256, 6.219, 5.054], [6.656, 8.852, 8.885], [5.739, 2.758, 1.826], [6.41, 3.872, 7.202]], "Hf": [[9.184, 4.915, 7.833], [9.552, 8.408, 9.145], [1.176, 4.612, 2.508], [3.347, 3.094, 8.296], [7.653, 0.463, 7.123], [10.296, 7.37, 5.53], [2.764, 0.664, 6.114], [8.224, 10.418, 3.778], [1.151, 6.533, 8.942], [10.215, 4.934, 10.798], [2.929, 1.836, 0.366], [2.911, 7.029, 4.065], [7.904, 7.902, 0.894], [4.229, 6.276, 1.312], [2.231, 8.502, 6.583], [10.55, 10.676, 0.856], [8.703, 2.278, 2.106], [8.234, 2.544, 9.918], [1.974, 9.769, 9.342], [5.527, 9.112, 6.127], [5.233, 0.633, 3.7], [4.261, 6.421, 8.093], [4.524, 4.489, 4.542], [1.319, 7.722, 1.005], [4.648, 9.729, 0.917]], "N": [[1.508, 10.387, 7.381], [2.306, 6.347, 2.224], [3.463, 10.793, 10.41], [2.745, 7.899, 8.508], [4.769, 6.429, 3.364], [10.045, 3.465, 9.204], [9.695, 9.348, 4.931], [3.247, 1.209, 4.177], [7.136, 1.28, 8.894], [9.915, 6.339, 9.055], [4.548, 2.55, 10.016], [0.614, 8.378, 10.067], [1.124, 5.699, 10.881], [5.437, 2.915, 3.672], [10.198, 4.022, 1.766], [6.29, 4.767, 5.565], [7.199, 1.142, 2.899], [3.67, 9.696, 5.74], [6.681, 10.652, 5.234], [1.262, 8.116, 4.754], [7.214, 3.177, 0.7], [1.871, 2.489, 9.7], [4.95, 4.447, 8.137], [7.486, 4.232, 8.699], [8.504, 3.661, 3.784], [0.36, 9.11, 2.108]], "O": [[9.117, 9.328, 0.15], [2.313, 3.077, 2.016], [3.609, 6.849, 6.097], [5.866, 7.662, 1.301], [6.466, 7.797, 4.954], [5.841, 10.195, 7.798], [5.013, 9.529, 2.962], [4.676, 6.125, 10.145], [2.362, 5.12, 4.397], [7.6, 8.944, 2.648], [1.466, 0.712, 1.432], [2.343, 4.985, 8.131], [9.689, 0.699, 7.073], [10.59, 8.555, 7.268], [0.69, 3.236, 4.199], [9.375, 1.422, 0.322], [9.896, 0.632, 2.783], [8.661, 6.251, 6.164], [0.873, 0.106, 4.855], [0.761, 6.301, 6.733], [10.333, 3.974, 6.37], [7.657, 6.34, 3.308], [5.765, 7.714, 7.781], [9.077, 6.307, 1.114], [7.122, 2.415, 6.315], [3.271, 8.27, 0.745], [0.312, 0.094, 9.787], [1.59, 2.392, 7.017], [4.794, 1.098, 1.602], [7.627, 7.654, 9.821], [4.072, 1.286, 7.574], [3.516, 3.655, 6.085], [6.002, 9.758, 10.347], [10.388, 5.666, 3.963], [4.847, 4.33, 1.246], [8.168, 9.486, 8.081]], "Zr": [[5.7, 4.289, 10.109], [5.191, 0.666, 9.247], [1.484, 1.491, 3.321], [1.581, 4.406, 6.197], [0.346, 1.828, 8.61]]}}, "run_times": ["melt and quench on the learned potential PET-MAD-S 1.6 (with VASP's single points, to correct its pressure), 6 runs (99 to 104 atoms): 2,869 to 5,168 s each on 4 vCPUs (Intel Xeon).", "r²SCAN+rVV10 relaxation in VASP, 6 runs (99 to 104 atoms): 240 to 1,035 s each on 16 vCPUs (AMD EPYC, Intel Xeon).", "r²SCAN response to a field in VASP, 4 runs (99 to 102 atoms): 1,074 to 2,047 s each on 16 vCPUs (AMD EPYC, Intel Xeon).", "r²SCAN+rVV10 force constants in VASP, 4 runs (99 to 102 atoms): 577 to 758 s each on 16 vCPUs (AMD EPYC, Intel Xeon).", "r²SCAN+rVV10 elastic constants in VASP, 6 runs (99 to 104 atoms): 926 to 1,585 s each on 16 vCPUs (AMD EPYC, Intel Xeon).", "HSE06 levels in VASP, 4 runs (99 to 102 atoms): 125 to 273 s each on 16 vCPUs (AMD EPYC, Intel Xeon).", "r²SCAN optical spectrum in VASP, 4 runs (99 to 102 atoms): 616 to 811 s each on 16 vCPUs (AMD EPYC, Intel Xeon)."]}